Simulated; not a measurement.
{"formula": "Sc3FeGa3Sn2", "space_group": "P-62m", "property": "plasma frequency and Fermi velocity", "method": {"name": "r²SCAN", "program": "The DFT code and BoltzTraP2 26.3.1", "known_error": "In our tests on 28 metals, its plasma frequencies missed the measured ones by 13% in the median and were mostly too high, most of all in the magnets Fe and FeSn, at 1.7 and 2.6 times the measured."}, "notes": ["BoltzTraP2 interpolated the bands from 360 irreducible k-points. The sums over the Fermi surface are at 300 K, without spin–orbit coupling. The plasma frequency is Drude's, unscreened. All electrons are taken to have one mean free path λ, which isn't calculated. Correlations that make electrons heavier are left out.", "These are the figures of the magnetic order that is given, and can change much with that order.", "The remaining notes are on the crystal's structure and ground state.", "r²SCAN puts the magnetic metals Cr, Fe and Co too low in energy beside many of their compounds, so one that has been made can seem unstable, most of all where that element is among its competing phases.", "r²SCAN can give a metal moments that are too large, or that the real one lacks, and can choose the wrong order."], "caution": "Some of these results are doubtful; see the notes after them.", "values": {"plasma_frequency_eV": 1.07, "rms_fermi_velocity_1e5_m_per_s": 2.75, "resistivity_times_mean_free_path_1e-16_ohm_m2": 132, "lowest_plasma_frequency_eV": 1.05, "highest_plasma_frequency_eV": 1.08, "resistivity_times_mean_free_path_along_best_axis_1e-16_ohm_m2": 129, "resistivity_times_mean_free_path_along_worst_axis_1e-16_ohm_m2": 139}, "structure": {"cell": {"a": 7.015, "c": 4.066}, "sites": [["Sc", "3f", 0.3706, 0, 0], ["Fe", "1a", 0, 0, 0], ["Ga", "3g", 0.7789, 0, 0.5], ["Sn", "2d", "1/3", "2/3", 0.5]], "relaxed_in": "r²SCAN", "starting_structure": "a calculated one from the Alexandria database"}, "ground_state": {"method": "r²SCAN", "program": "dft", "energy_above_hull_meV_per_atom": 82, "magnetic_order": "antiferromagnetic"}, "notes_on_the_results": {"notes": ["The plasma frequency is 1.08 eV in the ab plane and 1.05 along c, with a root mean square of 1.07. On their own k-mesh, these sums have 0.11 states per eV and atom at the Fermi level.", "The resistivity times λ is 129 × 10⁻¹⁶ Ω m² in the ab plane and 139 along c, with a harmonic mean of 132.", "In this method it has few carriers, whose number rests on a slight overlap of the bands, so these figures are only rough."]}, "run_times": {"this_property": ["r²SCAN single point with band energies, 7 runs (18 atoms, 294 k-points, spin-polarised): from 34 s (bands at 32 k-points) to 3.4 min (bands at 320 k-points) on 16 vCPUs (AMD EPYC), summing to 14 min.", "BoltzTraP2, band interpolation and Boltzmann transport, 4 runs (18 atoms, 20 bands): from 3 s (32 irreducible k-points) to 5 s (360 irreducible k-points) on 4 vCPUs (Intel Xeon), summing to 15 s.", "Together these used 3.8 vCPU-hours."]}}